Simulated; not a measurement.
{"formula": "Co3Cr3Te2O16", "space_group": "Cm", "property": "band gap", "method": {"name": "HSE06, without phonons or spin–orbit coupling, but for the values that name the coupling", "program": "dft", "known_error": "In our tests on 44 magnetic insulators of 3d metals, HSE06 missed the measured gap, mostly an edge of absorption, by 0.7 eV on average, and was usually too wide."}, "notes": ["Those differ slightly, which adds to the error of any difference between the runs, and can by itself fail a check.", "The least direct gap is taken within one spin.", "If this gap lies between the filled and the empty d levels of Co, HSE06 may overstate it, since in pyrite it sets such levels over 1 eV farther apart than GW does (Zhang and Jiang, 2021, Front. Chem. 9, 747972).", "HSE06's band edges were sought on its k-mesh, at points where the ground state's bands lie at or near their edges, and where its own levels pointed to a narrower gap. So a place that symmetry doesn't fix is usually taken from those bands, and is only rough.", "HSE06 can hold up moments and open a false gap in a compound that is really a metal, as many with one d electron or a mixed valence are.", "That is with the moments along c, and is only an estimate, since a magnet's band edges may be other states in the two methods.", "Coordinates of k are in the reciprocal axes of the conventional cell.", "The remaining notes are on the crystal's structure and ground state.", "r²SCAN+U can choose the wrong magnetic order, or give one to a crystal that really has none."], "caution": "The crystal's structure or ground state is in some doubt; see the notes after the results.", "values": {"band_gap_eV": 1.32, "gap_type": "indirect", "valence_top_at": "near k = (1, 0.3, 0)", "conduction_bottom_at": "Γ", "least_direct_gap_eV": 1.64, "least_direct_gap_at": "Γ", "band_gap_with_spin_orbit_eV": 1.31, "sizes_of_the_largest_moments_within_atomic_spheres_μB": {"Cr": 2.13, "O": 0.3}}, "structure": {"cell": {"a": 9.903, "b": 5.76, "c": 9.03, "beta": 91.71}, "sites": [["Co", "2a", 0, 0, 0], ["Co", "4b", 0.0846, 0.2559, 0.4998], ["Cr", "2a", 0.3402, 0, 0.4863], ["Cr", "4b", 0.2555, 0.2564, 0.9922], ["Te", "2a", 0.5097, 0, 0.2203], ["Te", "2a", 0.8424, 0, 0.7173], ["O", "2a", 0.0078, 0, 0.6137], ["O", "2a", 0.1687, 0, 0.9105], ["O", "2a", 0.1693, 0, 0.4108], ["O", "2a", 0.343, 0, 0.1119], ["O", "2a", 0.5021, 0, 0.5997], ["O", "2a", 0.6528, 0, 0.3767], ["O", "2a", 0.6908, 0, 0.8592], ["O", "2a", 0.8383, 0, 0.1021], ["O", "4b", 0.0894, 0.2511, 0.1151], ["O", "4b", 0.2574, 0.2509, 0.6119], ["O", "4b", 0.4155, 0.2813, 0.8698], ["O", "4b", 0.4312, 0.2213, 0.3658]], "relaxed_in": "r²SCAN+U (U = 2.3 eV on Co and 1 eV on Cr)", "starting_structure": "a calculated one from the Materials Project"}, "ground_state": {"method": "r²SCAN+U", "program": "dft", "energy_above_hull_meV_per_atom": 113, "band_gap_eV": 0.46, "band_gap_with_spin_orbit_eV": 0.45, "magnetic_order": "ferromagnetic", "kind_of_order_is_decided_in_this_method": false}, "notes_on_the_results": {"notes": ["Both edges belong to the majority spin.", "The gap with spin–orbit coupling is HSE06's, less the 0.01 eV that the coupling takes from the gap in r²SCAN+U on this structure.", "The remaining notes are on the crystal's structure and ground state.", "The magnetic order is undecided, since the lowest states are too close to rank with confidence."]}, "run_times": {"this_property": ["HSE06 single point with band energies (24 atoms, 30 k-points, bands at 7 k-points, spin-polarised): 6.5 min on 16 vCPUs (Intel Xeon).", "PBEsol+U single point (24 atoms, 16 k-points, spin-polarised): 57 s on 4 vCPUs (Intel Xeon).", "PBEsol+U single point, 5 runs (24 atoms, 16 k-points, spin-polarised): 8 to 18 s each on 16 vCPUs (Intel Xeon), summing to 57 s.", "PBEsol+U search for the lowest filling of the orbitals (24 atoms, 16 k-points, spin-polarised, light settings): 6.9 min on 4 vCPUs (Intel Xeon).", "HSE06 single point with band energies (24 atoms, 30 k-points, bands at 7 k-points, spin-polarised): 18 min on 16 vCPUs (Intel Xeon).", "Together these used 7.4 vCPU-hours."]}}